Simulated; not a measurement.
{"formula": "BaPbF6", "space_group": "R-3", "property": "Seebeck coefficient against doping and temperature", "of": {"carriers": "holes"}, "method": {"name": "Boltzmann equation at a constant relaxation time, on r²SCAN's bands with spin–orbit coupling", "program": "The DFT code and BoltzTraP2 26.3.1", "known_error": "In our only tests with gaps over 1 eV in r²SCAN, on three oxides and TiCoSb, whose gaps reach 2.2 eV, it fell short of all 14 measured coefficients, typically by a third."}, "notes": ["BoltzTraP2 interpolated the bands from 120 k-points that symmetry leaves distinct, and misses further points near the edges by about 3 meV.", "Each mass is that of one parabolic band with as many holes and the same conductivity or Seebeck coefficient.", "The values without an axis are for grains of all orientations side by side.", "While one sign of carrier conducts, the coefficient depends on how the relaxation time changes with energy, and not on its length. The second set of values has scattering in proportion to the density of states, which in doped crystals missed measurements by more, nearly always falling short, and sometimes had the wrong sign.", "Doping only moves the Fermi level in the static crystal's bands, which is crude at 10²¹ per cm³. Phonon drag and polarons are left out, and whether the crystal can be so doped or so heated isn't calculated.", "The remaining notes are on the crystal's structure and ground state.", "The gap of a halide in r²SCAN is typically 25 to 35% too narrow, by our tests."], "caution": "Some of these results are doubtful; see the notes after them.", "structure": {"cell": {"a": 7.449, "c": 7.517}, "sites": [["Ba", "3a", 0, 0, 0], ["Pb", "3b", 0, 0, 0.5], ["F", "18f", 0.059, 0.2379, 0.6768]], "relaxed_in": "r²SCAN", "starting_structure": "a calculated one from the Materials Cloud three-dimensional crystals database, as copied in the data set Massive Atomic Diversity"}, "values": {"net_doping_per_cm3": [1e+18, 1e+19, 1e+20, 1e+21], "seebeck_coefficient_microvolt_per_K": {"300 K": [862, 664, 466, 269], "600 K": [930, 732, 533, 336], "900 K": [964, 766, 568, 370]}, "seebeck_coefficient_with_scattering_by_density_of_states_microvolt_per_K": {"300 K": [834, 635, 437, 245], "600 K": [934, 735, 537, 341], "900 K": [973, 775, 576, 379]}, "seebeck_coefficient_by_axis_microvolt_per_K": {"a": {"300 K": [858, 659, 461, 264], "600 K": [922, 723, 525, 327], "900 K": [955, 757, 558, 360]}, "c": {"300 K": [899, 701, 503, 308], "600 K": [974, 776, 578, 380], "900 K": [1004, 806, 608, 409]}}, "conductivity_over_relaxation_time_1e18_per_ohm_m_s": {"300 K": [0.0026, 0.026, 0.26, 2.4], "600 K": [0.0017, 0.017, 0.17, 1.7], "900 K": [0.0014, 0.014, 0.14, 1.4]}, "conductivity_over_relaxation_time_by_axis_1e18_per_ohm_m_s": {"a": {"300 K": [0.0034, 0.034, 0.34, 3.2], "600 K": [0.0022, 0.022, 0.21, 2.1], "900 K": [0.0017, 0.017, 0.17, 1.7]}, "c": {"300 K": [0.00087, 0.0087, 0.087, 0.85], "600 K": [0.00082, 0.0082, 0.082, 0.82], "900 K": [0.00084, 0.0084, 0.084, 0.84]}}, "fermi_level_below_the_valence_band_top_eV": {"300 K": [-0.21, -0.15, -0.09, -0.03], "600 K": [-0.47, -0.35, -0.23, -0.11], "900 K": [-0.74, -0.56, -0.39, -0.2]}, "conductivity_mass_in_electron_masses": {"300 K": [11, 11, 11, 12], "600 K": [16, 16, 17, 17], "900 K": [20, 20, 20, 20]}, "seebeck_mass_in_electron_masses": {"300 K": [17, 17, 17, 17], "600 K": [15, 15, 15, 15], "900 K": [13, 13, 13, 13]}, "highest_power_factor_over_relaxation_time_1e10_W_per_m_K2_s": {"300 K": 18, "600 K": 19, "900 K": 19}, "doping_at_that_power_factor_per_cm3": {"300 K": 1e+21, "600 K": 1e+21, "900 K": 1e+21}, "seebeck_coefficient_at_that_power_factor_microvolt_per_K": {"300 K": 269, "600 K": 336, "900 K": 370}, "gap_of_these_bands_eV": 4.06}, "ground_state": {"method": "r²SCAN", "program": "dft", "energy_above_hull_meV_per_atom": 0, "magnetic_order": "none"}, "notes_on_the_results": {"notes": ["The holes are so heavy that they may hop rather than move in bands, which the calculation assumes.", "The bands have a gap of 4.06 eV, against a gap of 4.04 eV without spin–orbit coupling.", "Within 0.3 eV of their top, the valence bands have maxima at the zone-boundary point k = (0, 1, 0.5) (one valley), at the zone-boundary point k = (0, 1, 0.5) (one valley, 0.03 eV lower), at a point near k = (0.78, −0.22, 0.13) (6 valleys, 0.05 eV lower), at a point near k = (0.17, −0.08, 0.75) (6 valleys, 0.12 eV lower) and further off at other points. Here k is in the reciprocal axes of the conventional cell. Valleys with a barrier of under 15 meV between them count as one.", "The highest power factor is sought among the dopings of 10¹⁷ to 10²¹ per cm³ that give the coefficient the carriers' own sign, and leave the Fermi level within 0.5 eV of the gap. At 300, 600 and 900 K it is still rising at one of those limits."]}, "run_times": {"this_property": ["r²SCAN+SOC single point with band energies, 2 runs (8 atoms, 81 k-points): 12 s (bands at 56 k-points) and 13 s (bands at 101 k-points) on 16 vCPUs (Intel Xeon).", "r²SCAN+SOC single point with band energies (8 atoms, 81 k-points, bands at 3 k-points): 15 s on 4 vCPUs (Intel Xeon).", "BoltzTraP2, band interpolation and Boltzmann transport (8 atoms, 13 bands, 120 irreducible k-points): 6 s on 4 vCPUs (AMD EPYC).", "BoltzTraP2, band interpolation and search for valleys (8 atoms, 13 bands, 120 irreducible k-points): 3 s on 4 vCPUs (AMD EPYC).", "Together these used 8.3 vCPU-minutes."]}}